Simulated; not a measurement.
{"formula": "SrSi7N10", "space_group": "Pc", "property": "point defect", "of": {"defect": "S on N's site", "site": ["N", "2a", 0.2037, 0.156, 0.3335]}, "method": {"name": "HSE06 supercell at one k-point, with the atoms held where r²SCAN left them after a search in PBEsol, and corrected for its size", "program": "VASP 6.6.1, with our DFT code for the band gap and the permittivities, and pydefect 0.10.1 for the correction"}, "notes": ["Only the nearest neighbours are listed, so longer bonds may be left out.", "The remaining notes are on the crystal's structure and ground state.", "The gap in r²SCAN is typically 20 to 30% too narrow, by our tests."], "caution": "Some of these results are doubtful; see the notes after them.", "structure": {"cell": {"a": 6.835, "b": 6.729, "c": 9.61, "beta": 106.11}, "sites": [["Sr", "2a", 0.005, 0.0507, 0.0054], ["Si", "2a", 0.1015, 0.3761, 0.3556], ["Si", "2a", 0.2852, 0.3654, 0.6721], ["Si", "2a", 0.4121, 0.0258, 0.3372], ["Si", "2a", 0.467, 0.3708, 0.9773], ["Si", "2a", 0.5972, 0.0267, 0.649], ["Si", "2a", 0.6548, 0.3805, 0.2811], ["Si", "2a", 0.8419, 0.395, 0.5913], ["N", "2a", 0.0635, 0.3821, 0.532], ["N", "2a", 0.2037, 0.156, 0.3335], ["N", "2a", 0.2471, 0.416, 0.8405], ["N", "2a", 0.3827, 0.1317, 0.6879], ["N", "2a", 0.4524, 0.4619, 0.1411], ["N", "2a", 0.5043, 0.1175, 0.9931], ["N", "2a", 0.6319, 0.1298, 0.3006], ["N", "2a", 0.6644, 0.4986, 0.4406], ["N", "2a", 0.7952, 0.1659, 0.6437], ["N", "2a", 0.872, 0.422, 0.2263]], "relaxed_in": "r²SCAN", "starting_structure": "a calculated one from the Materials Project"}, "values": {"host_band_gap_eV": 5.32, "stable_charges": [1, -1], "transition_levels": [{"charges": "+1/-1", "above_valence_band_eV": 3.61, "below_conduction_band_eV": 1.71}]}, "ground_state": {"method": "r²SCAN", "program": "our DFT code", "energy_above_hull_meV_per_atom": 16, "magnetic_order": "none"}, "notes_on_the_results": {"notes": ["Charges from +1 to −1 were calculated, in a supercell of 72 atoms whose images lie 9.6 Å apart. There, at one mean-value k-point, away from Γ, VASP relaxed 14 defect structures with PBEsol, and then, with r²SCAN, the best at each charge that the defect held. A relaxation stops, often at its first step in the second functional, once it is predicted to gain under 4 meV more in the first or 8 meV in the second, and that gain is counted. One that runs out of steps may have up to 50 meV left. The size correction (after Kumagai and Oba) uses a static permittivity of 9 to 25 by axis. Of three sites it is on the one that is lowest at a charge of +1, by 1.60 and 2.88 eV in PBEsol. Its other charges were started only there, and on another site its levels may differ. Of the ten sites that N has, only three were calculated.", "VASP then ran HSE06 on three of the defect's structures and on the perfect cell, with the atoms held. Those are the states that were stable in r²SCAN or might become so, and the hybrid hasn't tested any other charge. The valence-band top is the perfect cell's highest level, moved by r²SCAN's step from its k-point to the true top, and the gap of 5.3 eV is HSE06's by our DFT code.", "As the Fermi level rises through the gap, the defect's charge goes from +1 to −1. (+1/−1) lies 3.61 eV above the valence-band top and 1.71 eV below the conduction-band bottom. It takes more than one electron at once (negative U), and there the charge 0 lies 0.42 eV higher.", "Counting from the valence-band top, the study from r²SCAN's energies, in the same gap, has (+1/−1) at 3.66 eV.", "At a charge of +1, it has 2 Si at 2.14 Å, where N had 2 Si at 1.67 Å, and lies 0.5 Å off the site. At a charge of −1, it has 1 Si at 2.02 Å and 1 Sr at 2.92 Å, where N had 2 Si at 1.67 Å and 1 Sr at 2.78 Å (of which 1 Si is now 3.40 Å away), and lies 0.4 Å off the site, and one Si atom has moved 1.5 Å away from the defect's site.", "HSE06 often makes so wide a gap too narrow, by a few tenths of an eV or, in the widest, by over 2 eV, so levels may lie further from one edge or both than is given, and one just inside the true gap may be missed."], "on_the_method": {"known_error": "Twenty donors' levels were 0.13 eV from measured ones on average, but the eight deeper than 0.1 eV were 0.3 off and the worst 1.2."}}, "run_times": {"this_property": ["Our DFT code, r²SCAN single point (36 atoms, 24 k-points): 22 s on 4 vCPUs (AMD EPYC).", "Our DFT code, HSE06 single point with band energies (36 atoms, 12 k-points, bands at 1 k-point): 1.8 min on 16 vCPUs (AMD EPYC).", "Our DFT code, r²SCAN single point with band energies (36 atoms, 48 k-points, bands at 4 k-points): 13 s on 16 vCPUs (AMD EPYC).", "Our DFT code, r²SCAN DFPT Γ-point phonons, permittivity and Born charges with their ground state (36 atoms, 24 k-points, further k-points of its own for the field's response): 1.7 min on 16 vCPUs (AMD EPYC).", "pydefect, finite-size charge corrections, 15 runs: 2 to 3 s each on 4 vCPUs (AMD EPYC), summing to 41 s.", "Its runs, timed or not, include those on the perfect crystal, and the semilocal search for the defect's structures."]}}